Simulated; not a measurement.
{"formula": "Sn(AsO4)(OH)", "space_group": "P-1", "property": "refractive index and optical absorption", "method": {"name": "r²SCAN by independent particles, moved to HSE06's gap, without excitons, local fields, phonons or spin–orbit coupling", "program": "dft", "known_error": "In our tests on 54 crystals with direct gaps over 1.2 eV, it missed the refractive index measured below the gap by 3% on average, while Abbe numbers were about a quarter too high, and absorption near the edge was often only half the measured."}, "notes": ["The remaining notes are on the crystal's structure and ground state.", "The gap in r²SCAN is typically 20 to 30% too narrow, by our tests."], "structure": {"cell": {"a": 5.47, "b": 5.487, "c": 7.609, "alpha": 105.29, "beta": 107.97, "gamma": 101.58}, "sites": [["Sn", "1a", 0, 0, 0], ["Sn", "1b", 0, 0, 0.5], ["H", "2i", 0.3116, 0.9364, 0.3057], ["As", "2i", 0.3199, 0.6748, 0.7623], ["O", "2i", 0.0899, 0.6761, 0.866], ["O", "2i", 0.1209, 0.9276, 0.2637], ["O", "2i", 0.2482, 0.3772, 0.5927], ["O", "2i", 0.3276, 0.9044, 0.6481], ["O", "2i", 0.3721, 0.2435, 0.0621]], "relaxed_in": "r²SCAN", "starting_structure": "a guess, made by putting other elements into another crystal's structure, and relaxing or resizing it with learned potentials"}, "values": {"refractive_index_at_long_wavelengths": 1.72, "electronic_permittivity": 2.97, "refractive_index_at_589_nm": 1.75, "refractive_index_at_589_nm_by_polarisation": {"at 30° from b": 1.73, "at 41° from c": 1.74, "at 28° from a": 1.76}, "birefringence_at_long_wavelengths": 0.031, "birefringence_at_589_nm": 0.032, "abbe_number": 46, "onset_of_direct_absorption_at_1_per_μm_eV": 5.23, "onset_above_band_gap_eV": 0.71, "onset_of_direct_absorption_at_10_per_μm_eV": 5.8, "direct_absorption_at_589_nm_per_μm": 0, "efficiency_of_an_ideal_solar_cell_0.5_μm_thick_by_direct_absorption_percent": 0.0}, "ground_state": {"method": "r²SCAN", "program": "dft", "energy_above_hull_meV_per_atom": 0, "magnetic_order": "none"}, "notes_on_the_results": {"notes": ["Every transition is moved up by 1.17 eV, which makes the least direct gap 4.52 eV, as in HSE06. That is also its band gap.", "The transition across r²SCAN's least direct gap, at Γ, is forbidden or nearly so: its Kane energy 2|p|²/m is under 0.01 eV. The first transition at that point whose mean Kane energy is 1 eV or more lies 0.72 eV higher.", "Direct absorption that is under 1 per μm, but can still matter in a thick piece, begins at the least direct gap of 4.52 eV.", "Some polarisation reaches 1 per μm at 5.06 eV, and at 5.35 eV all of them do, a spread of 0.29 eV. The first polarisation lies at 41° from b and the last at 9° from a, 77° apart.", "Up to 12 eV, the mean ε₂, smoothed by 0.1 eV, has a peak of 2.0 at 8.5 eV.", "The onsets share the error of HSE06's gap. In our tests on crystals other than halides to which it gave 4 to 6 eV, HSE06 missed 14 measured band gaps by 0.4 eV on average, nearly always too narrow, and 28 edges of absorption by as much, either way."]}, "run_times": {"this_property": ["HSE06 single point with band energies (16 atoms, 36 k-points, bands at 6 k-points): 10 s on 16 vCPUs (AMD EPYC).", "r²SCAN single point with independent-particle optics (16 atoms, 100 k-points, 105 bands, k·p interpolation between the k-points): 18 s on 16 vCPUs (Intel Xeon).", "r²SCAN single point with independent-particle optics (16 atoms, 100 k-points, 1 k-point for the optics, 25 empty bands): 7 s on 16 vCPUs (AMD EPYC).", "Together these used 9.3 vCPU-minutes."]}}